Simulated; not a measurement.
{"formula": "CoO", "space_group": "R-3m", "property": "a calculation that gave no result", "of": "the formation energy and the cohesive energy", "method": {"name": "the RPA on formation and cohesion, starting from the crystal as relaxed in r²SCAN+U (U = 2.3 eV on Co)", "program": "VASP 6.6.1", "in_general": "Exact exchange plus correlation in the random-phase approximation (RPA), on r²SCAN's orbitals, for the relaxed crystal, its elements and most free atoms, without vibrations. It takes metals and magnets. In our tests it missed 41 measured formation enthalpies by 0.05 eV per atom on average, and r²SCAN by 0.07. Twelve light insulators' cohesive energies were 0.1 to 0.4 eV per atom below the measurements in Goldzak et al. (2022). VASP gives the exchange and correlation energies. In a second check, our DFT code repeats them for the crystal and most elements, but no free atom. Our own scripts combine and extrapolate runs with several cutoffs, k-meshes, boxes and frozen cores."}, "notes": ["Its times may leave out other runs that it had begun."], "structure": {"cell": {"a": 3.025, "c": 7.321}, "sites": [["Co", "3a", 0, 0, 0], ["O", "3b", 0, 0, 0.5]], "relaxed_in": "r²SCAN+U (U = 2.3 eV on Co)", "starting_structure": "a measured one from the Crystallography Open Database"}, "notes_on_the_results": {"notes": ["Started afresh, as the RPA's runs are, r²SCAN didn't reach the state that it was relaxed in. It changed the gap from 2.7 to 0.0 eV."]}, "run_times": {"this_calculation": ["Choice of k-meshes: 1 s on 4 vCPUs (Intel Xeon).", "VASP, r²SCAN ground state (4 atoms, 3×3×3 k-mesh, spin-polarised): 23 s on 16 vCPUs (Intel Xeon).", "Together these used 6.2 vCPU-minutes."]}}